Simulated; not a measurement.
{"formula": "GaSb", "space_group": "F-43m", "property": "the band gap in LAK, TASK, mTASK or HLE17, semilocal stand-ins for a hybrid", "method": {"name": "a meta-GGA made for gaps, starting from the crystal as relaxed in r²SCAN+rVV10", "program": "VASP 6.6.1", "settings": {"functional": "LAK"}, "run_in": "LAK", "in_general": "Each meta-GGA is self-consistent on the ground state's structure and magnetic order, without spin–orbit coupling. In our tests against measured gaps, mean errors for s–p semiconductors and wide-gap insulators were: TASK +0.1 and −0.5 eV, mTASK +0.4 and +0.5, LAK −0.2 and −2.4, HLE17 −0.3 and −1.7, and r²SCAN −0.6 and −2.5. All were low for oxides with empty d shells, and TASK averaged −0.7 in oxides and fluorides. VASP gives the levels, and our own scripts find the band edges. Any check in GPAW calls Libxc through a wrapper of our own for LAK and HLE17, and makes some of its PAW files afresh."}, "values": {"band_gap_in_LAK_in_eV": 0.76, "excess_of_the_least_direct_gap_over_the_band_gap_in_LAK_in_eV": 0}, "structure": {"cell": {"a": 6.104}, "sites": [["Ga", "4a", 0, 0, 0], ["Sb", "4c", 0.25, 0.25, 0.25]], "relaxed_in": "r²SCAN+rVV10", "starting_structure": "a calculated one from the Materials Project"}, "notes_on_the_results": {"notes": ["Band gap in LAK, by VASP, on the structure that r²SCAN+rVV10 gave: 0.76 eV, direct, at Γ.", "Band gap in r²SCAN+rVV10 itself, by our DFT code in the ground state: 0.51 eV, direct, at Γ."]}, "run_times": {"this_calculation": ["VASP, LAK ground state and band-edge search (2 atoms, 7×7×7 k-mesh): 28 s on 16 vCPUs (AMD EPYC)."]}}